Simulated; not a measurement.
{"formula": "Sr3CaGa2", "space_group": "Immm", "property": "magnetic ground state among collinear orders", "method": {"name": "r²SCAN", "program": "dft", "known_error": "On metals with no moment on V to Ni or in an f shell in our tests, it told rightly whether a magnet has a net moment or is an antiferromagnet in 4 of 7, gave moments to 7 of 18 that have no magnetic order, and made weak magnets' moments several times too large. Its competing phases and elements may have used any of our builds. Put on one zero, their energies agreed within 0.13 meV per atom in nine of ten, but about one magnetic run in fifty ended in another state."}, "notes": ["The moments are spins alone, and a site's is that within a sphere whose radius is about 0.4 of its atom's shortest bond.", "A label such as Sr1 counts that element's sites, in the structure's order.", "The polarisation is averaged over about 0.1 eV."], "caution": "Some of these results are doubtful; see the notes after them.", "structure": {"cell": {"a": 5.094, "b": 5.298, "c": 15.977}, "sites": [["Sr", "2a", 0, 0, 0], ["Sr", "4j", 0.5, 0, 0.1884], ["Ca", "2c", 0.5, 0.5, 0], ["Ga", "4j", 0.5, 0, 0.3863]], "relaxed_in": "r²SCAN", "starting_structure": "a calculated one from the Alexandria database"}, "values": {"magnetic_order": "ferromagnetic", "kind_of_order_is_decided_in_this_method": false, "net_moment_μB_per_formula_unit": 0.26, "magnetisation_T": 0.014, "site_moments_μB": {"Sr1": 0.04, "Ga": -0.09}, "spin_polarisation_at_fermi_level_percent": 48, "list_of_orders": [{"order": "parallel spins", "energy_meV_per_magnetic_atom": 0}, {"order": "no moments", "energy_meV_per_magnetic_atom": 39}]}, "ground_state": {"method": "r²SCAN", "program": "dft", "energy_above_hull_meV_per_atom": 110}, "notes_on_the_results": {"notes": ["By their coarse meshes of k-points, the list's energies can be several meV off.", "The magnetic order is undecided, since no order with opposed spins was tried. The values are for parallel spins. DFT often gives a metal weak moments that the real one lacks, so this one's may not be real.", "This is the lowest state found from two collinear starts. The list's distances and energies, per Ga, are from rougher runs with fewer k-points, on the structure relaxed from parallel spins. With the two compared states relaxed and with the full k-points, the best other state lies 37 meV per Ga higher."]}}